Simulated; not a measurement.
{"formula": "BeO", "space_group": "P6_3mc", "property": "the elastic constants, and the bulk, shear and Young's moduli", "method": {"name": "small strains, starting from the crystal as relaxed in SCAN", "program": "VASP 6.6.1", "run_in": "SCAN", "as_run": ["VASP strained the relaxed crystal, in SCAN."], "in_general": "The cell is strained slightly along each independent direction, its atoms are relaxed, and the elastic constants are read from the stresses, in the ground state's own method and magnetic order. The moduli are Hill's means for a dense polycrystal at 0 K. They say how a perfect crystal gives at first, and nothing of when it yields or breaks. Our DFT code, VASP or ABINIT gives the forces and stresses, and our own scripts fit the constants to them. Outside our DFT code they also relax the atoms, and they correct VASP's stress for its cutoff."}, "notes": ["VASP strained the relaxed crystal, in SCAN."], "values": {"bulk_modulus_in_GPa": 228, "shear_modulus_in_GPa": 167, "Young's_modulus_in_GPa": 404}, "structure": {"cell": {"a": 2.687, "c": 4.366}, "sites": [["Be", "2b", "1/3", "2/3", 0], ["O", "2b", "1/3", "2/3", 0.3774]], "relaxed_in": "SCAN", "starting_structure": "a measured one from the Crystallography Open Database"}, "notes_on_the_results": {"notes": ["Elastic constants in GPa (atoms relaxed under strains of about 1%, x along a and y in the plane of a and b): C₁₁ = 466, C₁₂ = 128, C₁₃ = 90.4, C₃₃ = 505, C₄₄ = 149.", "A polycrystal, by Hill's mean: bulk modulus 228 GPa, shear modulus 167 GPa, Young's modulus 404 GPa, Poisson's ratio 0.21."]}, "run_times": {"this_calculation": ["The learned potential PET-OMat, finite-difference Hessian to precondition DFT's relaxation, 4 runs (4 atoms): 13 to 14 s each on 4 vCPUs (AMD EPYC), summing to 53 s.", "VASP, SCAN relaxation in a fixed cell for the elastic constants, 4 runs (4 atoms, 847 k-points): from 30 s (2 steps) to 79 s (3 steps) on 4 vCPUs (AMD EPYC), summing to 4.1 min.", "Together these used 20 vCPU-minutes."]}}